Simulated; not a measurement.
{"formula": "NaMnGe2O6", "space_group": "C2/c", "property": "effective masses", "method": {"name": "r²SCAN+U without spin–orbit coupling or phonons, as the bare bands' conductivity masses, averaged over each edge's carriers at 300 K", "program": "The DFT code and BoltzTraP2 26.3.1"}, "notes": ["A carrier's mass is the harmonic mean over directions.", "The distance to the next band is the least at one k-point, among the states within 0.1 eV of the edge.", "A density-of-states mass is that of one band with both spins which would hold as many carriers.", "The moments are held in their order, which a real crystal may have lost at 300 K. Another order, even of nearly the same energy, can halve or double a heavy mass.", "These masses can depend strongly on the U, and with the same U two codes differed by a quarter in one of our tests. Real carriers in such a crystal may hop as small polarons, which are left out.", "The remaining notes are on the crystal's structure and ground state.", "In our tests on oxides, the gap in r²SCAN with a U missed measured ones by 0.5 eV on average, and was about as often too wide as too narrow.", "r²SCAN+U can choose the wrong magnetic order, or give one to a crystal that really has none."], "caution": "Some of these results are doubtful; see the notes after them.", "structure": {"cell": {"a": 9.854, "b": 8.716, "c": 5.597, "beta": 104.77}, "sites": [["Na", "4e", 0, 0.1967, 0.25], ["Mn", "4e", 0, 0.588, 0.25], ["Ge", "8f", 0.2083, 0.0932, 0.7564], ["O", "8f", 0.1092, 0.419, 0.1535], ["O", "8f", 0.1353, 0.0148, 0.9856], ["O", "8f", 0.1379, 0.2743, 0.6847]], "relaxed_in": "r²SCAN+U (U = 1.7 eV on Mn)", "starting_structure": "a calculated one from the Materials Project"}, "values": {"electron_mass_mₑ": 1.9, "electron_masses_by_direction_mₑ": {"at 6° from a": 1.1, "along b": 1.8, "at 6° from the normal to the ab plane": 8.8}, "electron_density_of_states_mass_mₑ": 1.6, "effective_density_of_conduction_states_at_300_K_per_cm3": 5.2e+19, "conduction_bottom_at": "Γ", "distance_to_the_next_conduction_band_of_its_spin_eV": 0.02, "distance_to_the_conduction_bottom_of_the_other_spin_eV": 1.87, "hole_mass_mₑ": 4.0, "hole_masses_by_direction_mₑ": {"at 6° from the normal to the ab plane": 1.6, "along b": 14, "at 6° from a": 18}, "hole_density_of_states_mass_mₑ": 3.8, "effective_density_of_valence_states_at_300_K_per_cm3": 1.8e+20, "valence_top_at": "Γ", "distance_to_the_next_valence_band_of_its_spin_eV": 0.37, "distance_to_the_valence_top_of_the_other_spin_eV": 1.27}, "ground_state": {"method": "r²SCAN+U", "program": "dft", "energy_above_hull_meV_per_atom": 3, "magnetic_order": "ferromagnetic"}, "notes_on_the_results": {"notes": ["The gap of these bands, 1.18 eV, is well under HSE06's, 2.74, but HSE06 can overstate the gaps of such compounds, so either may be the nearer."], "on_the_method": {"known_error": "We have no test on magnets or on bands as narrow as its holes', whose masses depend strongly on the functional and the U, and whose real carriers often hop as small polarons."}}, "run_times": {"this_property": ["r²SCAN+U single point with band energies, 5 runs (20 atoms, 224 k-points, spin-polarised): from 30 s (bands at 78 k-points) to 45 s (bands at 258 k-points) on 16 vCPUs (AMD EPYC), summing to 3.2 min.", "BoltzTraP2, band interpolation and Boltzmann transport (20 atoms, 4 bands, 595 irreducible k-points): 8 s on 4 vCPUs (AMD EPYC).", "Together these used 52 vCPU-minutes."]}}